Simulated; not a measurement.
{"series": "Core levels after adsorption of pyrrole on bare silicides and aluminides", "what_changes": "the compound", "about": "These values are gathered from the members' own records, and the series may have further members that aren't given here. A pair of members is compared in the methods that have both. The methods disagree on it if two put it in opposite orders, each by more than any stated margin, and it's otherwise too close to tell if one is within that margin. Signs are counted likewise. A percentage is null where the mean size is within the margin. Agreement between methods doesn't show that they're right.", "quantities": [{"quantity": "N 1s binding energy from the Fermi level, in eV", "methods_and_checks": ["Plane-wave PAW DFT in VASP 6.6.1, as the difference of total energies with and without a core hole, corrected on a surface for the hole's periodic images. Each functional takes the same structure, which r²SCAN+rVV10 in our DFT code relaxed, mostly from a learned potential's proposal. Each element's binding energies are tied to one measured line, so the functionals' agreement on their size shows little, and it's their changes between members that test them. The runs have a frozen core, and on our test molecules r²SCAN's 2p shifts of Al, Si, P and S were on average 6 to 7% larger than all-electron PySCF's, by up to 0.6 eV, and some metals' were off by as large a share or more. A small shift whose initial- and final-state parts nearly cancel can be off by a larger one. A member with unlike atoms of an element gives the sort that its note names. Unless the quantity names an element, that atom can be of another element from one member to the next, as the one that binds comes first. Outside metals each face has its own zero, its vacuum level, so a change of binding energy between faces includes that of their potentials, and spectra wouldn't show it as it stands. Members can differ in their site and coverage, and their own records have the known errors."], "members": [{"member": "bare C54-TiSi₂(001)", "note": "1s of N in pyrrole, bonded to H and 2 C, and to Ti of the surface; its sort is unchecked against measurements", "r²SCAN": 400.17, "RPBE": 400.15, "PBEsol": 400.24}, {"member": "bare CoSi₂(111), ending in a Si–Co–Si trilayer", "note": "1s of N in pyrrole, bonded to H and 2 C; its sort is unchecked against measurements", "r²SCAN": 399.89, "RPBE": 399.85, "PBEsol": 399.93}, {"member": "bare NiSi(010), in the setting Pnma, whose b is the shortest axis", "note": "1s of N in pyrrole, bonded to H and 2 C, and to Si of the surface; its sort is unchecked against measurements", "r²SCAN": 400.57, "RPBE": 400.55, "PBEsol": 400.65}, {"member": "bare RuAl(110)", "note": "1s of N in pyrrole, bonded to H and 2 C, and to Al of the surface; its sort is unchecked against measurements", "r²SCAN": 399.62, "RPBE": 399.64, "PBEsol": 399.72}], "agreement": {"margin": 0.1, "all methods": {"on_each_member's_sign": {"agree": 4, "disagree": 0}, "on_each_pair's_order": {"agree": 6, "disagree": 0}}, "RPBE against r²SCAN": {"on_each_member's_sign": {"agree": 4, "disagree": 0}, "on_each_pair's_order": {"agree": 6, "disagree": 0}, "mean_difference": -0.015, "mean_absolute_difference_as_percent_of_the_mean_size": 0.0, "mean_absolute_difference_in_changes_between_members_as_percent_of_their_mean_size": 5.8}, "PBEsol against r²SCAN": {"on_each_member's_sign": {"agree": 4, "disagree": 0}, "on_each_pair's_order": {"agree": 6, "disagree": 0}, "mean_difference": 0.0725, "mean_absolute_difference_as_percent_of_the_mean_size": 0.0, "mean_absolute_difference_in_changes_between_members_as_percent_of_their_mean_size": 6.1}}}, {"quantity": "shift from free pyrrole's N bonded to H and 2 C, in eV", "methods_and_checks": ["Plane-wave PAW DFT in VASP 6.6.1, as the difference of total energies with and without a core hole, corrected on a surface for the hole's periodic images. Each functional takes the same structure, which r²SCAN+rVV10 in our DFT code relaxed, mostly from a learned potential's proposal. Each element's binding energies are tied to one measured line, so the functionals' agreement on their size shows little, and it's their changes between members that test them. The runs have a frozen core, and on our test molecules r²SCAN's 2p shifts of Al, Si, P and S were on average 6 to 7% larger than all-electron PySCF's, by up to 0.6 eV, and some metals' were off by as large a share or more. A small shift whose initial- and final-state parts nearly cancel can be off by a larger one. A member with unlike atoms of an element gives the sort that its note names. Unless the quantity names an element, that atom can be of another element from one member to the next, as the one that binds comes first. Outside metals each face has its own zero, its vacuum level, so a change of binding energy between faces includes that of their potentials, and spectra wouldn't show it as it stands. Members can differ in their site and coverage, and their own records have the known errors."], "members": [{"member": "bare C54-TiSi₂(001)", "note": "1s of N in pyrrole, bonded to H and 2 C, and to Ti of the surface; counted from free pyrrole's N bonded to H and 2 C; its sort is unchecked against measurements", "r²SCAN": -2.24, "RPBE": -2.28, "PBEsol": -2.16}, {"member": "bare CoSi₂(111), ending in a Si–Co–Si trilayer", "note": "1s of N in pyrrole, bonded to H and 2 C; counted from free pyrrole's N bonded to H and 2 C; its sort is unchecked against measurements", "r²SCAN": -0.99, "RPBE": -1.18, "PBEsol": -1.11}, {"member": "bare NiSi(010), in the setting Pnma, whose b is the shortest axis", "note": "1s of N in pyrrole, bonded to H and 2 C, and to Si of the surface; counted from free pyrrole's N bonded to H and 2 C; its sort is unchecked against measurements", "r²SCAN": -0.88, "RPBE": -1.0, "PBEsol": -0.87}, {"member": "bare RuAl(110)", "note": "1s of N in pyrrole, bonded to H and 2 C, and to Al of the surface; counted from free pyrrole's N bonded to H and 2 C; its sort is unchecked against measurements", "r²SCAN": -1.81, "RPBE": -1.87, "PBEsol": -1.72}], "agreement": {"margin": 0.1, "all methods": {"on_each_member's_sign": {"agree": 4, "disagree": 0}, "on_each_pair's_order": {"agree": 6, "disagree": 0}}, "RPBE against r²SCAN": {"on_each_member's_sign": {"agree": 4, "disagree": 0}, "on_each_pair's_order": {"agree": 6, "disagree": 0}, "mean_difference": -0.102, "mean_absolute_difference_as_percent_of_the_mean_size": 6.9, "mean_absolute_difference_in_changes_between_members_as_percent_of_their_mean_size": 10.4}, "PBEsol against r²SCAN": {"on_each_member's_sign": {"agree": 4, "disagree": 0}, "on_each_pair's_order": {"agree": 6, "disagree": 0}, "mean_difference": 0.015, "mean_absolute_difference_as_percent_of_the_mean_size": 5.1, "mean_absolute_difference_in_changes_between_members_as_percent_of_their_mean_size": 14.3}}}, {"quantity": "C 1s binding energy from the Fermi level, in eV", "methods_and_checks": ["Plane-wave PAW DFT in VASP 6.6.1, as the difference of total energies with and without a core hole, corrected on a surface for the hole's periodic images. Each functional takes the same structure, which r²SCAN+rVV10 in our DFT code relaxed, mostly from a learned potential's proposal. Each element's binding energies are tied to one measured line, so the functionals' agreement on their size shows little, and it's their changes between members that test them. The runs have a frozen core, and on our test molecules r²SCAN's 2p shifts of Al, Si, P and S were on average 6 to 7% larger than all-electron PySCF's, by up to 0.6 eV, and some metals' were off by as large a share or more. A small shift whose initial- and final-state parts nearly cancel can be off by a larger one. A member with unlike atoms of an element gives the sort that its note names. Unless the quantity names an element, that atom can be of another element from one member to the next, as the one that binds comes first. Outside metals each face has its own zero, its vacuum level, so a change of binding energy between faces includes that of their potentials, and spectra wouldn't show it as it stands. Members can differ in their site and coverage, and their own records have the known errors."], "members": [{"member": "bare C54-TiSi₂(001)", "note": "1s of C in pyrrole, bonded to H, N and C, and to Si of the surface; its sort is unchecked against measurements", "r²SCAN": 285.18, "RPBE": 285.18, "PBEsol": 285.28}, {"member": "bare CoSi₂(111), ending in a Si–Co–Si trilayer", "note": "1s of C in pyrrole, bonded to H, N and C, and to Si of the surface; its sort is unchecked against measurements", "r²SCAN": 285.42, "RPBE": 285.39, "PBEsol": 285.48}, {"member": "bare NiSi(010), in the setting Pnma, whose b is the shortest axis", "note": "1s of C in pyrrole, bonded to H, N and C, and to Si of the surface; its sort is unchecked against measurements", "r²SCAN": 285.41, "RPBE": 285.41, "PBEsol": 285.53}, {"member": "bare RuAl(110)", "note": "1s of C in pyrrole, bonded to H, C and N, and to Ru of the surface; its sort is unchecked against measurements", "r²SCAN": 284.9, "RPBE": 284.93, "PBEsol": 285.04}], "agreement": {"margin": 0.1, "all methods": {"on_each_member's_sign": {"agree": 4, "disagree": 0}, "on_each_pair's_order": {"agree": 5, "disagree": 0, "too_close_to_tell": 1}}, "RPBE against r²SCAN": {"on_each_member's_sign": {"agree": 4, "disagree": 0}, "on_each_pair's_order": {"agree": 5, "disagree": 0, "too_close_to_tell": 1}, "mean_difference": 0.0, "mean_absolute_difference_as_percent_of_the_mean_size": 0.0, "mean_absolute_difference_in_changes_between_members_as_percent_of_their_mean_size": 10.1}, "PBEsol against r²SCAN": {"on_each_member's_sign": {"agree": 4, "disagree": 0}, "on_each_pair's_order": {"agree": 5, "disagree": 0, "too_close_to_tell": 1}, "mean_difference": 0.105, "mean_absolute_difference_as_percent_of_the_mean_size": 0.0, "mean_absolute_difference_in_changes_between_members_as_percent_of_their_mean_size": 14.5}}}, {"quantity": "shift from free pyrrole's C bonded to H, N and C, in eV", "methods_and_checks": ["Plane-wave PAW DFT in VASP 6.6.1, as the difference of total energies with and without a core hole, corrected on a surface for the hole's periodic images. Each functional takes the same structure, which r²SCAN+rVV10 in our DFT code relaxed, mostly from a learned potential's proposal. Each element's binding energies are tied to one measured line, so the functionals' agreement on their size shows little, and it's their changes between members that test them. The runs have a frozen core, and on our test molecules r²SCAN's 2p shifts of Al, Si, P and S were on average 6 to 7% larger than all-electron PySCF's, by up to 0.6 eV, and some metals' were off by as large a share or more. A small shift whose initial- and final-state parts nearly cancel can be off by a larger one. A member with unlike atoms of an element gives the sort that its note names. Unless the quantity names an element, that atom can be of another element from one member to the next, as the one that binds comes first. Outside metals each face has its own zero, its vacuum level, so a change of binding energy between faces includes that of their potentials, and spectra wouldn't show it as it stands. Members can differ in their site and coverage, and their own records have the known errors."], "members": [{"member": "bare C54-TiSi₂(001)", "note": "1s of C in pyrrole, bonded to H, N and C, and to Si of the surface; counted from free pyrrole's C bonded to H, N and C; its sort is unchecked against measurements", "r²SCAN": -1.82, "RPBE": -1.83, "PBEsol": -1.71}, {"member": "bare CoSi₂(111), ending in a Si–Co–Si trilayer", "note": "1s of C in pyrrole, bonded to H, N and C, and to Si of the surface; counted from free pyrrole's C bonded to H, N and C; its sort is unchecked against measurements", "r²SCAN": -0.05, "RPBE": -0.22, "PBEsol": -0.16}, {"member": "bare NiSi(010), in the setting Pnma, whose b is the shortest axis", "note": "1s of C in pyrrole, bonded to H, N and C, and to Si of the surface; counted from free pyrrole's C bonded to H, N and C; its sort is unchecked against measurements", "r²SCAN": -0.63, "RPBE": -0.72, "PBEsol": -0.58}, {"member": "bare RuAl(110)", "note": "1s of C in pyrrole, bonded to H, C and N, and to Ru of the surface; counted from free pyrrole's C bonded to H, N and C; its sort is unchecked against measurements", "r²SCAN": -1.11, "RPBE": -1.16, "PBEsol": -1.0}], "agreement": {"margin": 0.1, "all methods": {"on_each_member's_sign": {"agree": 3, "disagree": 0, "too_close_to_tell": 1}, "on_each_pair's_order": {"agree": 6, "disagree": 0}}, "RPBE against r²SCAN": {"on_each_member's_sign": {"agree": 3, "disagree": 0, "too_close_to_tell": 1}, "on_each_pair's_order": {"agree": 6, "disagree": 0}, "mean_difference": -0.08, "mean_absolute_difference_as_percent_of_the_mean_size": 8.9, "mean_absolute_difference_in_changes_between_members_as_percent_of_their_mean_size": 9.0}, "PBEsol against r²SCAN": {"on_each_member's_sign": {"agree": 3, "disagree": 0, "too_close_to_tell": 1}, "on_each_pair's_order": {"agree": 6, "disagree": 0}, "mean_difference": 0.04, "mean_absolute_difference_as_percent_of_the_mean_size": 10.5, "mean_absolute_difference_in_changes_between_members_as_percent_of_their_mean_size": 12.4}}}, {"quantity": "shift from free pyrrole's C bonded to H and 2 C, in eV", "methods_and_checks": ["Plane-wave PAW DFT in VASP 6.6.1, as the difference of total energies with and without a core hole, corrected on a surface for the hole's periodic images. Each functional takes the same structure, which r²SCAN+rVV10 in our DFT code relaxed, mostly from a learned potential's proposal. Each element's binding energies are tied to one measured line, so the functionals' agreement on their size shows little, and it's their changes between members that test them. The runs have a frozen core, and on our test molecules r²SCAN's 2p shifts of Al, Si, P and S were on average 6 to 7% larger than all-electron PySCF's, by up to 0.6 eV, and some metals' were off by as large a share or more. A small shift whose initial- and final-state parts nearly cancel can be off by a larger one. A member with unlike atoms of an element gives the sort that its note names. Unless the quantity names an element, that atom can be of another element from one member to the next, as the one that binds comes first. Outside metals each face has its own zero, its vacuum level, so a change of binding energy between faces includes that of their potentials, and spectra wouldn't show it as it stands. Members can differ in their site and coverage, and their own records have the known errors."], "members": [{"member": "bare C54-TiSi₂(001)", "note": "1s of C in pyrrole, bonded to H and 2 C, and to Si of the surface; counted from free pyrrole's C bonded to H and 2 C; its sort is unchecked against measurements", "r²SCAN": -1.53, "RPBE": -1.55, "PBEsol": -1.44}, {"member": "bare CoSi₂(111), ending in a Si–Co–Si trilayer", "note": "1s of C in pyrrole, bonded to H and 2 C; counted from free pyrrole's C bonded to H and 2 C; its sort is unchecked against measurements", "r²SCAN": -0.14, "RPBE": -0.34, "PBEsol": -0.28}, {"member": "bare NiSi(010), in the setting Pnma, whose b is the shortest axis", "note": "1s of C in pyrrole, bonded to H and 2 C, and to Si of the surface; counted from free pyrrole's C bonded to H and 2 C; its sort is unchecked against measurements", "r²SCAN": -0.65, "RPBE": -0.74, "PBEsol": -0.6}, {"member": "bare RuAl(110)", "note": "1s of C in pyrrole, bonded to H and 2 C, and to Ru of the surface; counted from free pyrrole's C bonded to H and 2 C; its sort is unchecked against measurements", "r²SCAN": -1.04, "RPBE": -1.08, "PBEsol": -0.93}], "agreement": {"margin": 0.1, "all methods": {"on_each_member's_sign": {"agree": 4, "disagree": 0}, "on_each_pair's_order": {"agree": 6, "disagree": 0}}, "RPBE against r²SCAN": {"on_each_member's_sign": {"agree": 4, "disagree": 0}, "on_each_pair's_order": {"agree": 6, "disagree": 0}, "mean_difference": -0.0875, "mean_absolute_difference_as_percent_of_the_mean_size": 10.4, "mean_absolute_difference_in_changes_between_members_as_percent_of_their_mean_size": 12.9}, "PBEsol against r²SCAN": {"on_each_member's_sign": {"agree": 4, "disagree": 0}, "on_each_pair's_order": {"agree": 6, "disagree": 0}, "mean_difference": 0.0275, "mean_absolute_difference_as_percent_of_the_mean_size": 11.6, "mean_absolute_difference_in_changes_between_members_as_percent_of_their_mean_size": 17.3}}}, {"quantity": "shift from the substrate's own line, of a surface atom that the species has changed, in eV", "methods_and_checks": ["Plane-wave PAW DFT in VASP 6.6.1, as the difference of total energies with and without a core hole, corrected on a surface for the hole's periodic images. Each functional takes the same structure, which r²SCAN+rVV10 in our DFT code relaxed, mostly from a learned potential's proposal. Each element's binding energies are tied to one measured line, so the functionals' agreement on their size shows little, and it's their changes between members that test them. The runs have a frozen core, and on our test molecules r²SCAN's 2p shifts of Al, Si, P and S were on average 6 to 7% larger than all-electron PySCF's, by up to 0.6 eV, and some metals' were off by as large a share or more. A small shift whose initial- and final-state parts nearly cancel can be off by a larger one. A member with unlike atoms of an element gives the sort that its note names. Unless the quantity names an element, that atom can be of another element from one member to the next, as the one that binds comes first. Outside metals each face has its own zero, its vacuum level, so a change of binding energy between faces includes that of their potentials, and spectra wouldn't show it as it stands. Members can differ in their site and coverage, and their own records have the known errors."], "members": [{"member": "bare C54-TiSi₂(001)", "note": "2p3/2 of surface Ti bonded to 8 Si, and to N of the species; its sort is unchecked against measurements", "r²SCAN": 0.56, "RPBE": 0.51, "PBEsol": 0.5}, {"member": "bare CoSi₂(111), ending in a Si–Co–Si trilayer", "note": "2p3/2 of surface Si bonded to 3 Co and 3 Si, and to C of the species; its sort is unchecked against measurements", "r²SCAN": -0.2, "RPBE": -0.2, "PBEsol": -0.17}, {"member": "bare NiSi(010), in the setting Pnma, whose b is the shortest axis", "note": "2p3/2 of surface Ni bonded to 4 Si, and to 2 C of the species; its sort is unchecked against measurements", "r²SCAN": -0.49, "RPBE": -0.47, "PBEsol": -0.46}, {"member": "bare RuAl(110)", "note": "3d5/2 of surface Ru bonded to 6 Al and 4 Ru, and to 2 C of the species; its sort is unchecked against measurements", "r²SCAN": 0.26, "RPBE": 0.25, "PBEsol": 0.24}], "agreement": {"margin": 0.1, "all methods": {"on_each_member's_sign": {"agree": 4, "disagree": 0}, "on_each_pair's_order": {"agree": 6, "disagree": 0}}, "RPBE against r²SCAN": {"on_each_member's_sign": {"agree": 4, "disagree": 0}, "on_each_pair's_order": {"agree": 6, "disagree": 0}, "mean_difference": -0.01, "mean_absolute_difference_as_percent_of_the_mean_size": 5.3, "mean_absolute_difference_in_changes_between_members_as_percent_of_their_mean_size": 6.1}, "PBEsol against r²SCAN": {"on_each_member's_sign": {"agree": 4, "disagree": 0}, "on_each_pair's_order": {"agree": 6, "disagree": 0}, "mean_difference": -0.005, "mean_absolute_difference_as_percent_of_the_mean_size": 9.3, "mean_absolute_difference_in_changes_between_members_as_percent_of_their_mean_size": 8.9}}}]}